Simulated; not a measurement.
{"material": "amorphous SiO₂/largely crystalline HfO₂ with an oxide layer of 50% Ga and 50% Sc, at 3.6×10¹⁴ cations/cm²", "family": "thinner and thicker dipole layers between amorphous silica and largely crystalline hafnia", "design": {"dopant": "Sc", "codopant": "Ga", "share": 50, "cations": 4}, "added_cations_1e14_per_cm2": {"Ga": 1.81, "Sc": 1.81}, "method": "Learned potentials made this structure. NEP89 quenched the two films, and PET-MAD relaxed them, and then, with every mass set to 25 u, melted the middle of the stack at 5000 K, held it at 3200 K for 4.5 ps, cooled it to 1400 K in 9 ps and then to 100 K, and relaxed it. r²SCAN at 500 eV (PAW, Γ point, dipole correction) then relaxed it for up to 12 steps, towards 0.12 eV/Å. Atoms tagged 0 stayed where the potentials put them, and those tagged 2 moved as one body. The undoped stacks' and crystalline oxides' values were calculated beforehand in the DFT code, with the same PAW files. A threshold shift is the vacuum step of a blank, which is the same stack with a layer of HfO₂, less this stack's. The blank's layer has as many cations as this one. What HSE06 adds to the blank is taken from a blank with eight. No cell was tested for whether bonds still join the silica to the hafnia.", "check_against_measurements": "At this dose the method failed its check. With La, Al and Y, mean shifts from the blank were 0.165 V off, where predicting no shift gives 0.166, though the three came out in the measured order. From the stack with no layer, which wasn't the check's zero, they were 0.05 V off. The measured values were interpolated or scaled from other doses, and the other elements and quantities are unchecked at this one. No measured shift was compared for Ga. Measured with Sc alone, in other stacks: −0.05 V for a whole film of its oxide, with fixed charge taken out (Adachi et al., ECS Transactions 11(4), 157, 2007).", "limits": "There is no silicon channel, gate metal or fixed charge, and the layer was put at the interface by hand. The potentials have no explicit long-range electrostatics. PET-MAD's energies favour large dipoles more than r²SCAN's do, so it probably exaggerates differences between layers. The slab's free faces can set its gap. The melt's height is fixed by an assumed volume for each oxide, which the added thickness mostly repeats.", "note": "This is one small glass. Its step scatters from glass to glass by 0.6 to 1.2 V, depending on the layer, so only the mean of many is a prediction. A state's shares are as the DFT code divides it among the atoms, and another division would give other shares.", "zero_of_the_shifts": "The blank only adds HfO₂ to HfO₂, which should shift nothing, yet its vacuum step lies 0.21 ± 0.05 V from that of the stack with no layer, for an unknown cause. So the zero of these shifts is unsure by about that much, and those from the blank were mostly more negative than the measured ones. This layer's mean shift is negative from the blank and positive from the stack with no layer, so the calculation doesn't show which way it moves a threshold.", "threshold_shift_of_all_cells_V": {"mean": -0.055, "standard_error": 0.077, "cells": 127, "mean_from_the_stack_with_no_layer": 0.153}, "r2SCAN": {"vacuum_step_hafnia_less_silica_eV": -2.083, "slab_gap_eV": 3.697, "highest_filled_state_shares": {"O": 0.94, "Si": 0.03, "Hf": 0.01, "Sc": 0.02, "Ga": 0.0}, "lowest_empty_state_shares": {"O": 0.39, "Si": 0.0, "Hf": 0.61, "Sc": 0.0, "Ga": 0.0}, "threshold_shift_V": 0.415, "largest_force_left_eV_per_angstrom": 0.115, "dopants": {"Ga": {"effective_coordination_number": 3.83, "oxygen_bond_angstrom": 1.873, "share_of_its_oxygens_on_Si": 0.57, "share_of_its_oxygens_on_Hf": 0.43}, "Sc": {"effective_coordination_number": 4.36, "oxygen_bond_angstrom": 2.066, "share_of_its_oxygens_on_Si": 0.71, "share_of_its_oxygens_on_Hf": 0.43}}, "Si_O_Si_bridges": 43, "oxygens_on_one_Si": 10, "O_O_bonds": 0}, "structure_from_the_learned_potentials": {"cell_angstrom": [10.5, 10.5, 28.0], "elements": "O O O Si O O Si O O Si Si Si O O Si Si O Si O Si O Si Si Si O O Si O Si O O O Si Si O O Si O O Si O O Si O O O O O O O O O O Si O Si Si O O Si O O O O O O O O Si O O O O O O O Hf Hf Hf Hf Hf Hf O Hf O Hf O O O O Hf O Hf O O O Hf O O Hf O O O O O O Hf Hf O O O O Hf Hf O O O O O O O O O O Hf O O O O O Hf Hf Hf Hf O Hf O Hf O O O O O Hf Sc O Ga O O O Ga Sc O O", "tags": "1001000010000011101111011111001000101000010000101111001100011000011101012112222121111112122211222211221111112121212121112122212122112222121212211111111111", "positions_angstrom": [[1.203, 3.585, 14.046], [1.394, 6.51, 7.684], [8.62, 4.161, 5.427], [0.736, 6.335, 11.325], [8.257, 10.079, 8.966], [5.277, 7.773, 5.899], [3.845, 8.242, 6.466], [9.301, 0.424, 6.865], [4.928, 8.274, 10.46], [4.896, 7.31, 9.177], [1.675, 0.043, 9.052], [8.517, 4.153, 8.555], [9.757, 8.275, 7.598], [2.667, 0.768, 8.015], [7.625, 10.369, 10.403], [7.09, 2.416, 11.304], [5.774, 2.151, 12.225], [6.628, 7.547, 6.752], [4.467, 5.898, 9.885], [1.945, 0.458, 12.246], [4.043, 2.115, 10.144], [5.786, 9.289, 11.348], [4.367, 3.67, 6.47], [5.284, 9.313, 14.439], [7.434, 9.032, 11.362], [9.926, 5.441, 11.792], [8.34, 5.156, 11.449], [1.218, 6.894, 12.813], [2.022, 5.938, 6.302], [6.277, 7.185, 8.319], [5.978, 0.102, 10.382], [3.202, 4.806, 6.335], [3.911, 0.792, 7.005], [8.727, 9.536, 7.516], [6.523, 2.727, 9.787], [3.847, 7.892, 8.07], [0.255, 2.268, 14.12], [3.892, 2.138, 6.047], [4.679, 3.568, 8.059], [0.535, 7.675, 8.405], [0.061, 2.708, 6.596], [7.904, 3.662, 11.916], [7.195, 4.681, 6.097], [7.486, 8.92, 6.685], [1.434, 8.998, 8.648], [0.747, 5.16, 5.585], [9.194, 2.784, 14.12], [3.81, 9.864, 6.224], [0.261, 7.151, 9.974], [8.157, 1.18, 11.18], [1.972, 0.211, 10.623], [3.216, 1.477, 12.544], [7.202, 4.192, 7.635], [10.064, 4.243, 6.246], [5.107, 9.46, 12.784], [3.717, 5.491, 11.288], [5.148, 2.332, 8.987], [7.341, 6.294, 6.036], [0.371, 0.977, 8.851], [4.232, 2.41, 11.726], [0.65, 1.253, 12.874], [2.702, 7.331, 5.712], [9.688, 4.899, 7.698], [8.979, 2.593, 8.671], [5.714, 4.137, 5.619], [2.123, 5.557, 10.928], [4.025, 4.017, 11.865], [8.272, 5.08, 9.836], [9.943, 1.676, 7.72], [4.259, 6.453, 12.537], [5.21, 1.019, 8.001], [2.097, 9.487, 12.858], [10.004, 0.833, 22.573], [10.031, 9.695, 18.885], [10.146, 1.893, 18.392], [1.255, 3.226, 20.557], [3.007, 4.643, 21.039], [1.255, 1.98, 22.145], [8.26, 7.225, 22.148], [9.922, 5.738, 17.292], [6.507, 4.644, 21.038], [8.198, 2.885, 18.39], [4.807, 1.461, 16.77], [8.395, 8.368, 18.469], [3.016, 4.323, 18.902], [3.226, 0.106, 16.848], [6.569, 9.345, 18.871], [8.266, 8.474, 20.566], [9.726, 5.597, 15.195], [1.256, 5.754, 20.758], [10.007, 9.889, 21.051], [1.258, 8.475, 20.565], [1.27, 3.16, 18.451], [10.019, 7.162, 18.789], [10.01, 8.521, 22.528], [3.006, 8.523, 22.521], [8.256, 1.978, 22.143], [3.004, 3.276, 22.513], [5.628, 7.715, 14.548], [6.411, 5.355, 16.906], [10.005, 3.274, 22.519], [4.755, 0.505, 20.754], [1.292, 9.801, 16.926], [4.854, 9.487, 17.113], [6.448, 1.794, 18.631], [2.798, 6.296, 15.103], [4.619, 8.232, 18.558], [2.964, 5.737, 17.045], [4.758, 5.758, 20.75], [1.044, 6.945, 16.884], [6.504, 3.274, 22.509], [2.89, 7.111, 18.58], [3.004, 9.891, 21.047], [6.56, 0.286, 17.037], [3.011, 6.08, 22.567], [5.024, 6.716, 17.335], [8.258, 0.501, 20.759], [9.945, 4.394, 18.885], [0.424, 1.418, 15.528], [2.722, 1.825, 18.039], [3.006, 0.835, 22.569], [8.261, 4.171, 16.796], [1.254, 0.503, 20.76], [4.753, 3.231, 20.555], [6.506, 9.892, 21.047], [6.498, 4.359, 18.75], [6.508, 6.081, 22.566], [6.336, 10.313, 15.091], [8.262, 3.226, 20.557], [8.258, 5.754, 20.754], [9.976, 0.436, 16.993], [4.654, 2.886, 18.286], [4.754, 1.981, 22.139], [4.759, 7.227, 22.145], [10.007, 6.079, 22.571], [10.008, 4.641, 21.043], [1.255, 4.456, 16.919], [1.258, 7.226, 22.149], [4.594, 4.269, 16.823], [6.509, 8.523, 22.519], [3.033, 9.643, 18.833], [4.757, 8.48, 20.562], [6.504, 0.834, 22.567], [1.204, 8.33, 18.388], [1.059, 5.458, 14.38], [6.762, 5.106, 14.814], [6.039, 6.295, 13.462], [7.322, 6.174, 12.17], [7.923, 6.691, 17.423], [3.714, 9.526, 14.963], [8.475, 4.24, 14.864], [2.929, 7.921, 13.621], [8.192, 1.529, 16.84], [8.422, 9.549, 16.868]]}, "structure_after_r2SCAN": {"cell_angstrom": [10.5, 10.5, 28.0], "elements": "O O O Si O O Si O O Si Si Si O O Si Si O Si O Si O Si Si Si O O Si O Si O O O Si Si O O Si O O Si O O Si O O O O O O O O O O Si O Si Si O O Si O O O O O O O O Si O O O O O O O Hf Hf Hf Hf Hf Hf O Hf O Hf O O O O Hf O Hf O O O Hf O O Hf O O O O O O Hf Hf O O O O Hf Hf O O O O O O O O O O Hf O O O O O Hf Hf Hf Hf O Hf O Hf O O O O O Hf Sc O Ga O O O Ga Sc O O", "tags": "1001000010000011101111011111001000101000010000101111001100011000011101012112222121111112122211222211221111112121212121112122212122112222121212211111111111", "positions_angstrom": [[1.106, 3.56, 13.832], [1.394, 6.51, 7.684], [8.62, 4.161, 5.427], [0.697, 6.304, 11.275], [8.257, 10.079, 8.966], [5.277, 7.773, 5.899], [3.845, 8.242, 6.466], [9.301, 0.424, 6.865], [4.95, 8.273, 10.437], [4.896, 7.31, 9.177], [1.675, 0.043, 9.052], [8.517, 4.153, 8.555], [9.757, 8.275, 7.598], [2.667, 0.768, 8.015], [7.643, 10.424, 10.393], [7.06, 2.458, 11.318], [5.75, 2.156, 12.231], [6.628, 7.547, 6.752], [4.429, 5.884, 9.827], [1.957, 0.398, 12.202], [4.044, 2.083, 10.138], [5.795, 9.332, 11.262], [4.367, 3.67, 6.47], [5.214, 9.31, 14.249], [7.436, 9.103, 11.364], [9.877, 5.442, 11.758], [8.292, 5.213, 11.41], [1.198, 6.855, 12.747], [2.022, 5.938, 6.302], [6.277, 7.185, 8.319], [5.997, 0.139, 10.307], [3.202, 4.806, 6.335], [3.911, 0.792, 7.005], [8.727, 9.536, 7.516], [6.505, 2.773, 9.804], [3.847, 7.892, 8.07], [0.234, 2.204, 13.98], [3.892, 2.138, 6.047], [4.679, 3.568, 8.059], [0.535, 7.675, 8.405], [0.061, 2.708, 6.596], [7.821, 3.745, 11.968], [7.195, 4.681, 6.097], [7.486, 8.92, 6.685], [1.434, 8.998, 8.648], [0.747, 5.16, 5.585], [9.14, 2.574, 13.969], [3.81, 9.864, 6.224], [0.225, 7.153, 9.956], [8.15, 1.247, 11.17], [2.026, 0.208, 10.592], [3.206, 1.434, 12.549], [7.202, 4.192, 7.635], [10.064, 4.243, 6.246], [5.022, 9.532, 12.634], [3.646, 5.435, 11.191], [5.148, 2.332, 8.987], [7.341, 6.294, 6.036], [0.371, 0.977, 8.851], [4.204, 2.38, 11.719], [0.632, 1.159, 12.78], [2.702, 7.331, 5.712], [9.688, 4.899, 7.698], [8.979, 2.593, 8.671], [5.714, 4.137, 5.619], [2.055, 5.496, 10.839], [3.968, 3.986, 11.82], [8.239, 5.08, 9.817], [9.943, 1.676, 7.72], [4.185, 6.425, 12.405], [5.21, 1.019, 8.001], [2.051, 9.404, 12.749], [9.944, 0.613, 22.244], [9.976, 9.501, 18.559], [10.093, 1.69, 18.141], [1.195, 3.006, 20.228], [2.947, 4.423, 20.709], [1.195, 1.761, 21.816], [8.201, 7.005, 21.819], [9.815, 5.563, 16.982], [6.447, 4.424, 20.709], [8.157, 2.699, 18.087], [4.753, 1.289, 16.52], [8.332, 8.179, 18.142], [2.955, 4.131, 18.589], [3.153, -0.038, 16.592], [6.516, 9.154, 18.565], [8.206, 8.255, 20.236], [9.582, 5.446, 14.908], [1.196, 5.534, 20.429], [9.948, 9.669, 20.722], [1.198, 8.255, 20.236], [1.197, 2.973, 18.106], [9.958, 6.967, 18.477], [9.951, 8.302, 22.198], [2.946, 8.304, 22.192], [8.196, 1.758, 21.814], [2.944, 3.056, 22.184], [5.477, 7.698, 14.345], [6.36, 5.157, 16.616], [9.945, 3.054, 22.189], [4.696, 0.285, 20.425], [1.228, 9.622, 16.602], [4.812, 9.316, 16.815], [6.407, 1.607, 18.358], [2.839, 6.179, 14.908], [4.556, 8.055, 18.233], [2.979, 5.511, 16.774], [4.698, 5.538, 20.421], [0.881, 6.794, 16.463], [6.444, 3.055, 22.18], [2.802, 6.938, 18.209], [2.944, 9.672, 20.718], [6.517, 0.125, 16.801], [2.951, 5.861, 22.237], [4.99, 6.506, 17.093], [8.198, 0.282, 20.43], [9.871, 4.192, 18.555], [0.486, 1.415, 15.422], [2.67, 1.658, 17.784], [2.946, 0.615, 22.24], [8.171, 3.977, 16.481], [1.194, 0.283, 20.431], [4.694, 3.011, 20.226], [6.446, 9.672, 20.717], [6.44, 4.159, 18.457], [6.448, 5.861, 22.236], [6.321, 10.272, 14.846], [8.202, 3.006, 20.228], [8.199, 5.534, 20.425], [9.931, 0.263, 16.715], [4.605, 2.696, 18.001], [4.695, 1.761, 21.81], [4.699, 7.008, 21.815], [9.947, 5.859, 22.241], [9.948, 4.421, 20.714], [1.204, 4.322, 16.607], [1.198, 7.006, 21.82], [4.551, 4.069, 16.521], [6.449, 8.303, 22.189], [2.961, 9.446, 18.518], [4.697, 8.26, 20.233], [6.444, 0.615, 22.238], [1.122, 8.123, 18.016], [0.997, 5.42, 14.292], [6.667, 5.005, 14.542], [5.939, 6.273, 13.288], [7.265, 6.268, 12.044], [7.844, 6.505, 17.134], [3.643, 9.53, 14.752], [8.37, 4.086, 14.52], [2.921, 7.845, 13.494], [8.158, 1.345, 16.569], [8.375, 9.366, 16.561]]}, "run_times": ["melt and quench of 2 cells with the learned potential PET-MAD, 64 runs (154 atoms): 1,962 to 5,348 s each on 4 vCPUs (AMD EPYC, Intel Xeon).", "r²SCAN relaxation, 128 runs (154 atoms): 89 to 797 s each on 16 vCPUs (AMD EPYC, Intel Xeon).", "HSE06 single point, 4 runs (154 atoms): 390 to 873 s each on 16 vCPUs (AMD EPYC, Intel Xeon)."]}